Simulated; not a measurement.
{"formula": "BaRu2O8", "space_group": "C2/m", "property": "band gap", "method": {"name": "HSE06, without phonons or spin–orbit coupling", "program": "dft", "known_error": "In our one test on a magnet of a 4d or 5d metal HSE06's gap was about 2 eV wider than the measured one, and in 44 magnetic insulators of 3d metals it missed by 0.7 eV on average."}, "notes": ["HSE06's band edges were sought on its k-mesh, at points where the ground state's bands lie at or near their edges, and where its own levels pointed to a narrower gap. So a place that symmetry doesn't fix is usually taken from those bands, and is only rough.", "An atomic sphere holds only a third to three quarters of a 4d or 5d ion's spin.", "Coordinates of k are in the reciprocal axes of the conventional cell.", "The remaining notes are on the crystal's structure and ground state.", "Without a U, r²SCAN can turn an insulating oxide or halide with moments into a metal.", "r²SCAN can give a metal moments that are too large, or that the real one lacks, and can choose the wrong order."], "caution": "Some of these results are doubtful; see the notes after them.", "structure": {"cell": {"a": 10.804, "b": 5.318, "c": 6.738, "beta": 111.57}, "sites": [["Ba", "2a", 0, 0, 0], ["Ru", "4i", 0.2116, 0, 0.694], ["O", "4i", 0.1668, 0, 0.4192], ["O", "4i", 0.3829, 0, 0.8185], ["O", "8j", 0.1443, 0.2507, 0.7803]], "relaxed_in": "r²SCAN", "starting_structure": "a calculated one from the Alexandria database"}, "values": {"band_gap_eV": 1.08, "gap_type": "direct", "valence_top_at": "near k = (0.03, 0, −0.5)", "conduction_bottom_at": "near k = (0.03, 0, −0.5)", "least_direct_gap_eV": 1.08, "sizes_of_the_largest_moments_within_atomic_spheres_μB": {"Ru": 0.38, "O": 0.11}}, "ground_state": {"method": "r²SCAN", "program": "dft", "energy_above_hull_meV_per_atom": 100, "band_gap_eV": 0.0, "magnetic_order": "ferromagnetic", "kind_of_order_is_decided_in_this_method": false}, "notes_on_the_results": {"notes": ["Both edges belong to the majority spin.", "The conduction bands are as low at the zone-boundary point k = (1, 0, 0), to within 0.01 eV.", "HSE06 can hold up moments and open a false gap in a compound of a 4d or 5d metal that is really a metal, as many ruthenates and molybdates are.", "The structure was relaxed as a metal's, since r²SCAN leaves it no gap.", "The remaining notes are on the crystal's structure and ground state.", "The magnetic order is undecided, since the lowest states are too close to rank with confidence.", "The ground state leaves out spin–orbit coupling, which is strong on Ru, and can change or remove the moments, and with them the order and any gap."]}, "run_times": {"this_property": ["HSE06 single point with band energies, 3 runs (11 atoms, 100 k-points, spin-polarised): from 4.8 min (bands at 9 k-points) to 8.3 min (bands at 10 k-points) on 16 vCPUs (AMD EPYC), summing to 18 min."]}}